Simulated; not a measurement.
{"reaction": "[Cu(C₂H₃O₂)(H₂O)] + C₂H₃O₂⁻ ⇌ [Cu(C₂H₃O₂)₂]⁻ + H₂O", "what": "Binding of C₂H₃O₂⁻, to give Cu(I) with 2 × acetate, at a net charge of −1", "ligand": {"name": "acetate", "as_a_neutral_molecule": "C₂H₄O₂", "SMILES_without_its_movable_protons,_and_with_its_donors_numbered": "[O-:1]C(C)=[O:2]"}, "about": "An equilibrium in water at 25 °C and infinite dilution, of the sort that decides what wet etches, cleans and polishes dissolve and keep in solution. A complex here has one central atom, and is given in its lowest form found, with whatever number of bound waters that has. Ions and ligands are crossed to fill series, so many of these species would really precipitate, polymerise or react further, or form too slowly to be seen, and none of that is considered.", "series": ["Binding of C₂H₃O₂⁻, to give M(I) with 2 × acetate, at a net charge of −1", "Binding of L, with a charge of −1, to give Cu(I) with 2 × L, at a net charge of −1", "Binding of C₂H₃O₂⁻, to give Cu(I) with n × acetate, at a net charge of +1 − n"], "method": {"solvent": "There are two models of the water, both inside a continuum. The fuller one gives each solute 12 explicit outer waters, beyond any that are bound to its centre. The other has no outer waters. The continuum has no hydrogen bonds, and hydrates small or highly charged ions too weakly, so without outer waters a reaction that neutralises charge is often too favourable by many powers of ten.", "structures": "The learned potential OrbMol-v2, with a cheap continuum and corrections from DFT, searched the number of bound waters, the donors, the protons' places, the shape and the conformation. The lowest forms were then relaxed in B3LYP-D4 by PySCF, in C-PCM water with SMD's radii, with def2-SVP on H to F, def2-TZVP on heavier atoms (less the main groups' f functions), and diffuse functions on N, chalcogens and halogens. They were ranked by their free energy in ωB97M-V, the main method, less 8 kJ/mol for each bound water, which is our estimate of its gain from outer waters. The lowest was given outer waters, as were any close second and any likely form with one or two more bound waters, which may last only among outer ones. The lowest of those was then taken, by that method and the potential's vibrations, or by DFT's own where those were in doubt. It's used in every method. The model with no outer waters uses the form from which that cluster was begun, which needn't be its own lowest. Except under its clusters, a species is described below as it is with no outer waters.", "outer_waters": "The learned potential searched about 250 arrangements of the outer waters on that form, and B3LYP-D4 relaxed the whole of the likeliest cluster in which the solute keeps its protons and ligands. Its vibrations are from one-sided differences of DFT's forces, less the potential's estimate of their anharmonic error. A solute X has the chemical potential of X(H₂O)₁₂, less that of (H₂O)₁₂ at a twelfth of the liquid's concentration. One minimum so stands for the liquid's many arrangements. Bound waters may come off as it relaxes, which leaves more than 12 outer ones, and those further ones are subtracted at water's own chemical potential. The solute's conformation isn't searched again among the waters, so it may keep an inner hydrogen bond that they would really open. A free ligand, or an ion with only water's ligands, usually has the mean of two or three independent searches. Any CCSD(T) value with outer waters is ωB97M-V's, plus what CCSD(T) changes in the reaction without them, in which each proton is for this counted as H₃O⁺ less H₂O. There is none if a species has another form among the waters.", "free_energies": "All methods share the terms for nuclear motion: a rigid rotor with B3LYP-D4's unscaled harmonic vibrations, from differences of its forces, with Grimme's free-rotor entropy for modes under about 100 cm⁻¹. Small imaginary wavenumbers, which waters' nearly free turns often give, count as real. The terms include the spin's multiplicity and the symmetry number, which for a complex and its clusters is that of its donors on the nearest ideal polyhedron, halved if it's chiral and its ligand isn't. A linear complex has the whole molecule's, if that is larger. Other forms, conformers and orbital degeneracy aren't counted. Solutes are at 1 mol/L, and water is the pure liquid.", "energies": "Final energies are single points by PySCF, in the def2-TZVPD basis with density fitting, in SMD's continuum of water at 25 °C, with SMD18's radii for Br and I and at least 2 Å for each metal. Elements past Kr have def2's scalar-relativistic core potentials, and there is no other relativity, no spin–orbit coupling and no counterpoise correction. The second continuum is C-PCM, with 1.2 times the van der Waals radii (1.32 Å for H, and at least 2.4 Å for metals) and no surface tensions. The values in a vacuum are on the same structures. There most ions with two or more negative charges don't bind their last electrons, which only the basis holds in. CCSD(T) is a composite estimate of its basis limit in a vacuum, with ωB97M-V's solvation energy added: Hartree–Fock in quadruple zeta, MP2's correlation extrapolated from triple and quadruple zeta (both by PySCF), and Psi4's DLPNO-CCSD(T) less its local MP2 in triple zeta, with its normal cut-offs, but for a tight one on pairs and looser ones on triples. The bases are jun-cc-pV(n+d)Z for H, B to F and Al to Cl, cc-pwCVnZ for the d block, and aug-cc-pwCVnZ less its highest diffuse shell for the heavier p block, with core potentials from Cu on. The d block's outer cores and the heavier p block's d shells are correlated, and other cores are frozen. On 14 small reactions of ours, the local approximation was 0.014 eV (0.6% of their mean size) from canonical CCSD(T) on average, and at most 0.04 eV (3%), and bound every complex a little too weakly.", "water": "With outer waters, a water molecule's chemical potential is the step from (H₂O)₁₂ to (H₂O)₁₃, by the means of about 16 searches of each. Without them, it's that of one molecule in the continuum, at 55.34 mol/L.", "properties": "Charges, spins and Wiberg's bond orders are of ωB97M-V's orbitals in SMD, in intrinsic atomic orbitals that are built on the free atoms' Hartree–Fock orbitals. The frontier levels are that calculation's too, where the lowest empty one is often a diffuse state, and the dipole is about the centre of mass.", "tests": "Of 464 species that were searched again with twice the starts, 13 came out over 14 kJ/mol lower with outer waters, which is 2.5 powers of ten in a constant, and 13 as much higher. The largest fall was 25 kJ/mol. Of 925 searches of outer waters on ions that had several, 1 ended over 25 kJ/mol above their middle one, or the lower of two. Such a stray is left out, but wouldn't be noticed in a complex with a ligand, which nearly always has only one. In 189 reactions with no outer waters, ωB97M-V/def2-QZVPPD was 2.9 kJ/mol from the main method on average (4.2% of their free energies' mean size). In 189 reactions with no outer waters, ωB97M-V by Psi4 was 0.9 kJ/mol from the main method on average (1.3% of their free energies' mean size).", "runs": "The runs below include those on rival forms, whose warnings needn't apply to the forms that are used."}, "results": [{"model": "with 12 outer waters", "equation": "[Cu(C₂H₃O₂)(H₂O)] + C₂H₃O₂⁻ ⇌ [Cu(C₂H₃O₂)₂]⁻ + H₂O", "known_error": "Against 553 binding constants that were measured, or follow from measured constants, ωB97M-V's values with 12 outer waters were 2.5 powers of ten off on average (50% of their mean size), with a mean error of +1.8. The other methods' average misses were: PBE0-D3(BJ) 3.3, r²SCAN-D4 2.9, CCSD(T) 2.5 (on 131). Between like-charged cases that differ only in the ion or the ligand, the 2741 changes were off by 67% of their measured mean size, and 92% of the 1754 of a power of ten or more had the right sign. Within one oxidation state, the 2708 changes were off by 67% of their measured mean size, and 92% of the 1736 of a power of ten or more had the right sign. The check of ωB97M-V, whose marks were 2 powers of ten, 50% and 85%, was missed. For the 270 with a ligand that we class, like this one, as binding by one donor, the mean error was +0.3, with a standard deviation of 1.9. For the 16 with this case's charges, the mean error was −0.1, with a standard deviation of 2.0. For the 5 with this ion, the mean error was −1.1, with a standard deviation of 1.3. For the 17 with this ligand, the mean error was +0.6, with a standard deviation of 1.3.", "scatter": "Independent searches of one solute's outer waters scatter by about 6 kJ/mol, which here is a standard deviation of about 1.5 in the value.", "log₁₀ K of binding": {"ωB97M-V": 0.8, "PBE0-D3(BJ)": 1.2, "r²SCAN-D4": 0.2, "CCSD(T)": 1.3}, "agreement": "The 4 methods agree in sign, and span 1.1. They share the structures and the model of the water, whose errors aren't in that spread."}, {"model": "with no outer waters", "equation": "[Cu(C₂H₃O₂)(H₂O)] + C₂H₃O₂⁻ ⇌ [Cu(C₂H₃O₂)₂]⁻ + H₂O", "known_error": "Against 553 binding constants that were measured, or follow from measured constants, ωB97M-V's values with no outer waters were 9.3 powers of ten off on average (185% of their mean size), with a mean error of +9.3. The other methods' average misses were: PBE0-D3(BJ) 10.0, r²SCAN-D4 10.1, LC-ωPBE-D3(BJ) 10.4, CCSD(T) 9.1 (on 188). Between like-charged cases that differ only in the ion or the ligand, the 2741 changes were off by 121% of their measured mean size, and 93% of the 1754 of a power of ten or more had the right sign. Within one oxidation state, the 2708 changes were off by 120% of their measured mean size, and 93% of the 1736 of a power of ten or more had the right sign. The check of ωB97M-V, whose marks were 2 powers of ten, 50% and 85%, was missed. For the 270 with a ligand that we class, like this one, as binding by one donor, the mean error was +6.9, with a standard deviation of 5.1. For the 16 with this case's charges, the mean error was +8.7, with a standard deviation of 4.2. For the 5 with this ion, the mean error was +1.9, with a standard deviation of 2.8. For the 17 with this ligand, the mean error was +5.8, with a standard deviation of 2.4.", "log₁₀ K of binding": {"ωB97M-V": 5.2, "PBE0-D3(BJ)": 5.4, "r²SCAN-D4": 6.5, "LC-ωPBE-D3(BJ)": 5.4, "CCSD(T)": 5.7}, "agreement": "The 5 methods agree in sign, and span 1.3, or 25% of ωB97M-V's value. They share the structures and the model of the water, whose errors aren't in that spread.", "in_another_continuum": {"ωB97M-V in C-PCM": 8.0}}], "free_energy's_parts_kJ_per_mol": {"ωB97M-V energy in a vacuum": -185.8, "ωB97M-V SMD solvation": 138.7, "B3LYP-D4 nuclear motion, with spin and symmetry": 17.4, "total with no outer waters": -29.6, "ωB97M-V change to the model with outer waters": 25.0, "total with 12 outer waters": -4.6}, "species": [{"species": "[Cu(C₂H₃O₂)(H₂O)]", "spin": "singlet", "coordination_number": 2, "shape": "linear", "opposite_each_other": ["H₂O and carboxyl O of C₂H₃O₂"], "bonds_to_the_centre": [{"donor": "carboxyl O of C₂H₃O₂", "B3LYP-D4_lengths_Å": [1.873], "ωB97M-V_bond_orders": [0.26]}, {"donor": "H₂O", "B3LYP-D4_lengths_Å": [1.923], "ωB97M-V_bond_orders": [0.19]}], "ωB97M-V_charges_e": {"Cu": 0.71, "C₂H₃O₂": -0.82, "H₂O": 0.11}, "most_positive_proton": {"on": "O", "ωB97M-V_charge_e": 0.447, "B3LYP-D4_bond_length_Å": 0.973}, "ωB97M-V_levels_eV": {"highest filled": -9.162, "lowest empty": 0.576}, "ωB97M-V_dipole_D": 9.78, "ωB97M-V_SMD_solvation_energy_kJ_per_mol": -104.8, "CCSD_T1_diagnostic": 0.0188, "B3LYP-D4_zero_point_energy_kJ_per_mol": 196.2, "symmetry_number": 1, "searched": {"relaxations by the learned potential": 528, "constitutions ranked by DFT": 30, "forms that DFT began to relax": 11}, "other_forms": [{"form": "[Cu(C₂H₃O₂)(H₂O)₂]", "spin": "singlet", "shape": "T-shaped", "donors": {"carboxyl O of C₂H₃O₂": 1, "H₂O": 2}, "free_energy_above_it_with_no_outer_waters_kJ_per_mol": {"ωB97M-V": 5.5, "PBE0-D3(BJ)": 4.5, "r²SCAN-D4": 0.5, "LC-ωPBE-D3(BJ)": 8.1}}, {"form": "[Cu(C₂H₃O₂)(H₂O)₃]", "spin": "singlet", "shape": "tetrahedral", "donors": {"carboxyl O of C₂H₃O₂": 1, "H₂O": 3}, "free_energy_above_it_with_no_outer_waters_kJ_per_mol": {"ωB97M-V": 29.8, "PBE0-D3(BJ)": 32.5, "r²SCAN-D4": 28.2, "LC-ωPBE-D3(BJ)": 34.8}}], "forms_compared_with_outer_waters": {"about": "Each is from its own search, and as DFT left it. Their free energies are by ωB97M-V and the learned potential's vibrations, and are unsure by about 10 kJ/mol. ", "forms": [{"form": "[Cu(C₂H₃O₂)(H₂O)]", "spin": "singlet", "shape": "linear", "donors": {"carboxyl O of C₂H₃O₂": 1, "H₂O": 1}, "free_energy_kJ_per_mol": 0}, {"form": "[Cu(C₂H₃O₂)(H₂O)₂]", "spin": "singlet", "shape": "T-shaped", "donors": {"carboxyl O of C₂H₃O₂": 1, "H₂O": 2}, "free_energy_kJ_per_mol": 5}, {"form": "[Cu(C₂H₃O₂)(H₂O)₂]", "spin": "singlet", "shape": "trigonal planar", "donors": {"carboxyl O of C₂H₃O₂": 1, "H₂O": 2}, "free_energy_kJ_per_mol": 11}]}, "its_clusters_with_outer_waters": [{"hydrogen_bonds_given_to_the_outer_waters": 2, "hydrogen_bonds_taken_from_them": 4, "ωB97M-V_charge_on_them_e": -0.03, "B3LYP-D4_bonds_to_the_centre_Å": {"carboxyl O of C₂H₃O₂": [1.883], "H₂O": [1.9]}, "ωB97M-V_chemical_potential_less_that_with_no_outer_waters_kJ_per_mol": -8.9}]}, {"species": "C₂H₃O₂⁻", "spin": "singlet", "ωB97M-V_most_negative_donor's_charge_e": -0.8, "ωB97M-V_levels_eV": {"highest filled": -9.431, "lowest empty": 1.207}, "ωB97M-V_dipole_D": 5.56, "ωB97M-V_SMD_solvation_energy_kJ_per_mol": -301.2, "CCSD_T1_diagnostic": 0.0168, "B3LYP-D4_zero_point_energy_kJ_per_mol": 126.5, "symmetry_number": 1, "searched": {"relaxations by the learned potential": 132, "constitutions ranked by DFT": 1, "forms that DFT began to relax": 1}, "its_clusters_with_outer_waters": [{"hydrogen_bonds_given_to_the_outer_waters": 0, "hydrogen_bonds_taken_from_them": 5, "ωB97M-V_charge_on_them_e": -0.38, "ωB97M-V_chemical_potential_less_that_with_no_outer_waters_kJ_per_mol": -10.3}, {"hydrogen_bonds_given_to_the_outer_waters": 0, "hydrogen_bonds_taken_from_them": 6, "ωB97M-V_charge_on_them_e": -0.39, "ωB97M-V_chemical_potential_less_that_with_no_outer_waters_kJ_per_mol": -15.6}, {"hydrogen_bonds_given_to_the_outer_waters": 0, "hydrogen_bonds_taken_from_them": 5, "ωB97M-V_charge_on_them_e": -0.39, "ωB97M-V_chemical_potential_less_that_with_no_outer_waters_kJ_per_mol": -14.6}]}, {"species": "[Cu(C₂H₃O₂)₂]⁻", "spin": "singlet", "coordination_number": 2, "shape": "linear", "bonds_to_the_centre": [{"donor": "carboxyl O of C₂H₃O₂", "B3LYP-D4_lengths_Å": [1.879, 1.879], "ωB97M-V_bond_orders": [0.24, 0.24]}], "ωB97M-V_charges_e": {"Cu": 0.67, "C₂H₃O₂, on average": -0.83}, "ωB97M-V_levels_eV": {"highest filled": -8.734, "lowest empty": 0.915}, "ωB97M-V_dipole_D": 3.12, "ωB97M-V_SMD_solvation_energy_kJ_per_mol": -236.5, "CCSD_T1_diagnostic": 0.0188, "B3LYP-D4_zero_point_energy_kJ_per_mol": 262.8, "symmetry_number": 2, "searched": {"relaxations by the learned potential": 440, "constitutions ranked by DFT": 18, "forms that DFT began to relax": 11}, "other_forms": [{"form": "[Cu(C₂H₃O₂)₂(H₂O)]⁻", "spin": "singlet", "shape": "T-shaped", "donors": {"carboxyl O of C₂H₃O₂": 2, "H₂O": 1}, "free_energy_above_it_with_no_outer_waters_kJ_per_mol": {"ωB97M-V": 23.6, "PBE0-D3(BJ)": 22.8, "r²SCAN-D4": 20.5, "LC-ωPBE-D3(BJ)": 26.6}}], "B3LYP-D4_harmonic_wavenumbers_cm⁻¹": "7 16 35 45 54 89 96 166 173 247 343 517 549 612 614 674 687 939 940 1022 1024 1042 1044 1333 1335 1402 1404 1412 1413 1426 1428 1595 1599 3043 3043 3123 3123 3159 3160", "B3LYP-D4_atoms_Å": "Cu 0.000 0.000 0.000; O -1.307 0.234 -1.329; C -1.027 0.205 -2.590; C -2.214 0.392 -3.512; O 0.120 0.032 -3.043; H -1.904 0.415 -4.564; H -2.739 1.326 -3.259; H -2.927 -0.434 -3.359; O 1.275 -0.142 1.373; C 1.322 -1.164 2.163; C 2.424 -1.119 3.201; O 0.537 -2.129 2.097; H 2.333 -0.200 3.800; H 3.401 -1.082 2.695; H 2.386 -1.995 3.861", "forms_compared_with_outer_waters": {"about": "Each is from its own search, and as DFT left it. Their free energies are by ωB97M-V and the learned potential's vibrations, and are unsure by about 10 kJ/mol. ", "forms": [{"form": "[Cu(C₂H₃O₂)₂]⁻", "spin": "singlet", "shape": "linear", "donors": {"carboxyl O of C₂H₃O₂": 2}, "free_energy_kJ_per_mol": 0}, {"form": "[Cu(C₂H₃O₂)₂(H₂O)₂]⁻", "spin": "singlet", "shape": "tetrahedral", "donors": {"carboxyl O of C₂H₃O₂": 2, "H₂O": 2}, "free_energy_kJ_per_mol": 1}]}, "its_clusters_with_outer_waters": [{"hydrogen_bonds_given_to_the_outer_waters": 0, "hydrogen_bonds_taken_from_them": 6, "ωB97M-V_charge_on_them_e": -0.37, "B3LYP-D4_bonds_to_the_centre_Å": {"carboxyl O of C₂H₃O₂": [1.884, 1.887]}, "ωB97M-V_chemical_potential_less_that_with_no_outer_waters_kJ_per_mol": -6.5}], "the_first_cluster's_B3LYP-D4_atoms_Å": "Cu 0.000 0.000 0.000; O -1.335 0.796 -1.070; C -1.221 0.928 -2.344; C -2.344 1.650 -3.045; O -0.222 0.522 -2.984; H -2.406 1.354 -4.100; H -2.123 2.731 -3.004; H -3.302 1.480 -2.537; O 1.352 -0.765 1.066; C 1.250 -0.954 2.334; C 2.479 -1.469 3.037; O 0.205 -0.695 2.974; H 3.095 -0.597 3.317; H 3.078 -2.108 2.375; H 2.210 -2.006 3.955; O -1.247 3.176 0.471; H -1.468 2.404 -0.088; H -1.079 2.788 1.359; O 3.578 -0.334 -0.446; H 2.849 -0.590 0.169; H 3.823 -1.155 -0.900; O 0.169 -0.372 5.681; H 0.200 -0.574 4.711; H -0.381 -1.069 6.068; O 1.637 3.070 -5.958; H 1.062 2.277 -5.873; H 2.354 2.923 -5.301; O -0.560 1.984 2.896; H -0.742 2.155 3.851; H -0.423 1.013 2.843; O 1.438 3.494 -0.317; H 1.665 2.763 -0.938; H 0.476 3.398 -0.131; O -0.864 2.170 5.636; H -1.786 2.161 5.936; H -0.547 1.239 5.749; O 3.643 2.626 -4.042; H 3.159 2.161 -3.313; H 4.282 1.975 -4.372; O 2.220 1.454 -2.039; H 2.707 0.774 -1.512; H 1.401 1.018 -2.367; O -0.016 0.823 -5.677; H -0.116 0.692 -4.699; H 0.432 0.023 -5.992; O 2.082 2.623 2.229; H 1.168 2.412 2.530; H 1.950 2.939 1.303; O 3.095 4.616 3.800; H 3.884 4.242 4.219; H 2.742 3.886 3.231"}], "run_times": ["a search by a learned potential (OrbMol-v2, with a cheap continuum), with single points by B3LYP-D4 in C-PCM water in PySCF, 3 runs (3 to 14 atoms): 18 to 150 s each on 8 vCPUs (AMD EPYC, Intel Xeon).", "relaxation of the likeliest forms by B3LYP-D4 in C-PCM water, in PySCF, 5 runs (14 to 21 atoms): 136 to 609 s each on 8 vCPUs (AMD EPYC, Intel Xeon).", "a search by a learned potential (OrbMol-v2, with a cheap continuum), with single points and forces by B3LYP-D4 in C-PCM water in PySCF, 2 runs (17 atoms): 243 to 300 s each on 8 vCPUs (AMD EPYC).", "relaxation of the likeliest forms by B3LYP-D4 in C-PCM water, in PySCF, 2 runs (3 to 7 atoms): 17 to 29 s each on 4 vCPUs (AMD EPYC).", "vibrations by B3LYP-D4 in C-PCM water, in PySCF, 3 runs (3 to 11 atoms): 5 to 161 s each on 4 vCPUs (AMD EPYC).", "def2-TZVPD single points in PySCF, in four functionals in SMD water, and in ωB97M-V also in C-PCM and a vacuum, 10 runs (3 to 18 atoms): 11 to 472 s each on 4 vCPUs (AMD EPYC, Intel Xeon).", "vibrations by B3LYP-D4 in C-PCM water, in PySCF, 4 runs (14 to 18 atoms): 120 to 290 s each on 16 vCPUs (AMD EPYC, Intel Xeon).", "a search for forms with more bound waters by a learned potential (OrbMol-v2, with a cheap continuum), with single points by B3LYP-D4 in C-PCM water in PySCF, 2 runs (17 to 21 atoms): 47 to 70 s each on 8 vCPUs (AMD EPYC, Intel Xeon).", "a search of outer waters by a learned potential (OrbMol-v2, with a cheap continuum), 8 runs (43 to 57 atoms): 425 to 1,100 s each on 32 vCPUs (AMD EPYC, Intel Xeon).", "relaxation with outer waters by B3LYP-D4 in C-PCM water, in PySCF, 8 runs (43 to 57 atoms): 378 to 1,514 s each on 16 vCPUs (AMD EPYC, Intel Xeon).", "def2-TZVPD single points in PySCF, in three functionals in SMD water, 4 runs (47 to 53 atoms): 863 to 1,385 s each on 16 vCPUs (AMD EPYC, Intel Xeon).", "vibrations with outer waters by B3LYP-D4 in C-PCM water, in PySCF, 7 runs (43 to 51 atoms): 1,061 to 1,872 s each on 32 vCPUs (AMD EPYC, Intel Xeon).", "def2-TZVPD single points in PySCF, in three functionals in SMD water, 3 runs (43 atoms): 897 to 1,159 s each on 8 vCPUs (AMD EPYC).", "a search by a learned potential (OrbMol-v2, with a cheap continuum), with single points and forces by B3LYP-D4 in C-PCM water in PySCF, 2 runs (21 atoms): 175 to 477 s each on 16 vCPUs (AMD EPYC, Intel Xeon).", "def2-TZVPD single points in PySCF, in three functionals in SMD water (57 atoms): 859 s on 32 vCPUs (AMD EPYC)."]}